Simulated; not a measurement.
{"title": "Diffusion of Bi through Pd₂Si, by Pd vacancies", "series": ["Bi in silicides, on a metal's site", "Guests in Pd₂Si, on the Pd site"], "method": "Plane-wave PAW DFT in our DFT code, in a neutral periodic cell of the ideal crystal, of fixed size, at 0 K, with no zero-point energy or spin–orbit coupling. The learned potential PET-OMat-S 1.0 proposed starting structures, and gives none of the values. r²SCAN relaxed them with quicker settings: a 2×2×2 k-mesh, a smearing of 0.2 eV, coarser grids, larger cores for a host's late metals, and plane waves that fade out around 390 eV. r²SCAN's energies are single points at those structures, on a 6×6×5 mesh (interpolated from a coarser one) with that cutoff at 390 eV and a search for lower electronic and magnetic states, and are extrapolated from a smearing of 0.1 eV to none. PBEsol, RPBE and optB86b-vdW gave single points on the coarse mesh, with spin only where r²SCAN has moments and with those structures stretched to each one's own lattice, and take r²SCAN's correction for the mesh.", "search": "The potential found 26 forms and tried 121 paths between them. r²SCAN then made 18 relaxations, screened the saddles that could matter by single points, and made 12 climbing-image elastic bands, from bent starts. No saddle's vibrations were calculated. The search allows one vacancy, within 5.1 Å of the guest, and at most one host atom on a wrong site, so it leaves out clusters of vacancies. This is diffusion through the perfect lattice, while in a real film grain boundaries are often much faster.", "definitions": "The migration barrier is the highest saddle of the lowest path found on which the guest can travel without end, over the defect's lowest form. The pair has to travel as a whole, so the vacancy must also get round the guest, or leave it and come back. A binding energy is positive where the two attract. The activation energies are the highest saddle over the lone guest on its site, with and without the cost of making the vacancy, and hold at low temperature while few guests are paired. But where a vacancy costs less than the binding energy, most guests on these sites are paired in equilibrium, so the one with equilibrium vacancies counts from the pair, and equals the migration barrier. Clusters aren't allowed for. A guest that prefers another sort of site has to pay that difference too. A removed host atom goes to a reservoir at either of two limits. Each is where the host meets that pure element (face-centred cubic Pd; diamond-cubic Si) or, if that comes first, where the other element's vacancies cost nothing. Each method has its own limits, which are named as in r²SCAN. These are outer bounds, which ignore antisites, the host's other compounds and any that the guest would form. A relaxation volume is by how much the defect would swell the crystal at a fixed shape (which the bulk modulus also assumes), and directions are on the conventional cell's three axes.", "known_errors": "Against measurements, the main method's activation energies with equilibrium vacancies, taken at a pure element's chemical potential or midway between the two and not at these records' narrower limits, were 51% off on average (2.25 eV, and at worst 101% too high, for Mo in MoSi₂) for 10 cases in TiC, ZrC, NbC, NiAl, MoSi₂, TiSi₂, CoSi₂ and TiN, and 9 were too high. That misses our mark for the values. The other functionals erred alike. The cell's size and the search's limits explain a part. The rest, which wasn't tested, is probably that real samples are off stoichiometry, and diffuse by clusters of defects or along boundaries. So diffusion in a real film may be many decades faster. The barrier wasn't checked apart from the other terms. In tests, a final mesh 1.6 times as dense moved 9 barriers by 0.01 eV on average (0.4% of their size, and 0.03 eV at most), and 21 vacancies' formation energies by 0.03 eV on average (1.4% of their size, and 0.13 eV at most). Cells of twice the size moved 14 barriers by 0.09 eV on average (3.0% of their size, and 0.39 eV at most), and 12 vacancies' formation energies by 0.07 eV on average (2.3% of their size, and 0.29 eV at most). VASP in our DFT code's place moved 7 barriers by 0.01 eV on average (0.3% of their size, and 0.02 eV at most), and 4 vacancies' formation energies by 0.01 eV on average (0.3% of their size, and 0.02 eV at most). The search can miss a lower path or form. Of 53 routes that a test searched again, twice as hard and with other potentials, 4 ended with a saddle or a resting form over 0.1 eV lower, and 2 with one that much higher, by up to 23% of the barrier. Binding energies are less sure in proportion. The denser mesh moved 7 of them by 0.03 eV on average (9% of their size, and 0.06 eV at most), and the larger cells moved 10 by 0.04 eV (10%, and 0.14 eV at most).", "doubts": ["Some of these results are doubtful; see the notes after them."], "host": {"name": "Pd₂Si", "structure": "Fe₂P type", "space_group": "P-62m (189)", "r²SCAN lattice constants, Å": [6.468, 6.468, 3.505], "r²SCAN bulk modulus, GPa": 194, "supercell": "108 sites, at least 11.2 Å from their images", "formation energy, eV per atom": {"r²SCAN": -0.69, "PBEsol": -0.76, "RPBE": -0.66, "optB86b-vdW": -0.67}, "r²SCAN mean Bader charges, e": {"Pd": -0.39, "Si": 0.78}, "r²SCAN chemical potentials, in eV from the pure elements'": {"Pd-rich": {"Pd": 0.0, "Si": -2.08}, "Si-rich": {"Pd": -1.04, "Si": 0.0}}}, "values": {"migration barrier, eV": {"r²SCAN": 1.32, "PBEsol": 1.44, "RPBE": 1.18, "optB86b-vdW": 1.29}, "vacancy's formation energy, eV": {"against pure Pd": {"r²SCAN": 1.58, "PBEsol": 1.71, "RPBE": 1.44, "optB86b-vdW": 1.64}, "Pd-rich": {"r²SCAN": 1.58, "PBEsol": 1.71, "RPBE": 1.44, "optB86b-vdW": 1.64}, "Si-rich": {"r²SCAN": 0.54, "PBEsol": 0.57, "RPBE": 0.45}}, "activation energy with equilibrium vacancies, eV": {"Pd-rich": {"r²SCAN": 2.36, "PBEsol": 2.61, "RPBE": 2.18, "optB86b-vdW": 2.41}, "Si-rich": {"r²SCAN": 1.33, "PBEsol": 1.46, "RPBE": 1.19, "optB86b-vdW": 1.4}}, "binding energy of the lowest pair, eV": {"r²SCAN": 0.53, "PBEsol": 0.54, "RPBE": 0.45, "optB86b-vdW": 0.51}, "activation energy at a fixed concentration of vacancies, eV": {"r²SCAN": 0.79, "PBEsol": 0.89, "RPBE": 0.73, "optB86b-vdW": 0.78}, "the path's highest hop that moves the guest": {"in which": "the guest moves 3.13 Å, an atom of Pd moves 2.54 Å, an atom of Si moves 1.21 Å, an atom of Si moves 1.18 Å, an atom of Si moves 1.17 Å and an atom of Si moves 1.15 Å", "its top over the lowest pair, eV": {"r²SCAN": 1.32, "PBEsol": 1.26, "RPBE": 1.15, "optB86b-vdW": 1.17}}, "directions": "That barrier is for travel within the (0 0 1) plane or any equivalent. A vacancy that goes further than 5.1 Å from the guest wasn't tried, and might open more directions at that barrier.", "migration barrier in all three dimensions (an upper bound), eV": {"r²SCAN": 2.63, "PBEsol": 2.51, "RPBE": 2.26, "optB86b-vdW": 2.35}}, "rates": {"about": "Each is log₁₀ of a rate in s⁻¹, as ν exp(−E/kT) with that functional's energy. ν is 1.5 THz, the frequency in a sine-shaped well of the limiting hop's r²SCAN height, length and mass. That leaves out the entropy and the number of equivalent hops, which can add two or more decades, and an error of 0.1 eV is 0.75 decades at 400 °C.", "one pair's passages over the highest saddle": {"100 °C": {"r²SCAN": -5.7, "PBEsol": -7.3, "RPBE": -3.8, "optB86b-vdW": -5.3}, "400 °C": {"r²SCAN": 2.3, "PBEsol": 1.4, "RPBE": 3.3, "optB86b-vdW": 2.5}, "800 °C": {"r²SCAN": 6.0, "PBEsol": 5.4, "RPBE": 6.6, "optB86b-vdW": 6.1}}}, "the lowest form, in r²SCAN": {"form": "The guest lies off the sites, 1.77 Å from the nearest. Empty or shared sites: Si (1.8 Å from the guest), Si (1.8 Å from the guest), Pd (1.8 Å from the guest), Pd (1.9 Å from the guest). An atom of Si (2.9 Å from the guest) lies off the sites, 2.35 Å from an atom of Pd. An atom of Si (2.9 Å from the guest) lies off the sites, 2.35 Å from an atom of Pd.", "guest's nearest atoms' distances, Å": {"Pd": [2.7, 2.8, 2.8, 2.96, 2.96, 2.99, 2.99], "Si": [2.94, 2.94, 3.5]}, "guest's Bader charge, e": 0.49, "guest's Bader volume, Å³": 22.8, "guest's moment, μB": 0.0, "relaxation volume, Å³": 13.4, "atoms around the guest (x y z from it, Å)": "Pd -1.82 1.99 0.00; Pd 1.36 -1.62 -1.84; Pd 1.36 -1.62 1.84; Si -0.15 0.20 2.93; Si -0.15 0.20 -2.93; Pd 0.63 2.31 -1.74; Pd 0.63 2.31 1.74; Pd -2.39 -0.18 -1.78; Pd -2.39 -0.18 1.78; Si 3.05 -1.72 0.00"}, "the highest saddle, in r²SCAN": {"on a hop in which": "the guest moves 3.13 Å, an atom of Pd moves 2.54 Å, an atom of Si moves 1.21 Å, an atom of Si moves 1.18 Å, an atom of Si moves 1.17 Å and an atom of Si moves 1.15 Å", "guest's nearest atoms' distances, Å": {"Pd": [2.7, 2.78, 2.8, 2.81, 2.82, 2.96, 3.5], "Si": [2.97, 3.08, 3.11, 3.43, 3.43]}, "guest's Bader charge, e": 0.6, "guest's Bader volume, Å³": 20.7, "guest's moment, μB": 0.0, "relaxation volume, Å³": 14.9, "atoms around the guest (x y z from it, Å)": "Pd -2.23 -1.13 -1.03; Pd -0.16 2.07 1.86; Pd 0.54 -2.03 1.85; Pd 0.51 -2.03 -1.87; Pd -0.18 2.07 -1.92; Pd -2.54 1.52 -0.08; Si -0.99 -0.19 2.79; Si -1.04 -0.16 -2.89; Si 2.25 -2.15 -0.01; Si 2.27 1.78 -1.86; Si 2.31 1.79 1.81"}, "path": {"about": "Energies here are r²SCAN's with the quicker settings, over form A, which is the lowest with the final ones. These hops can be repeated without end, and each round advances the guest by 3.23 Å along [1 1 0] on average.", "forms": {"A": {"energy, eV": 0.0, "form": "The guest lies off the sites, 1.77 Å from the nearest. Empty or shared sites: Si (1.8 Å from the guest), Si (1.8 Å from the guest), Pd (1.8 Å from the guest), Pd (1.9 Å from the guest). An atom of Si (2.9 Å from the guest) lies off the sites, 2.35 Å from an atom of Pd. An atom of Si (2.9 Å from the guest) lies off the sites, 2.35 Å from an atom of Pd."}, "B": {"energy, eV": 0.61, "form": "The guest lies off the sites, 1.36 Å from the nearest. Empty or shared sites: Pd (1.4 Å from the guest), Si (1.9 Å from the guest), Si (1.9 Å from the guest), Pd (5.8 Å from the guest). An atom of Si (3.0 Å from the guest) lies off the sites, 2.35 Å from an atom of Pd. An atom of Si (3.0 Å from the guest) lies off the sites, 2.35 Å from an atom of Pd."}, "C": {"energy, eV": 0.47, "form": "The guest lies off the sites, 1.36 Å from the nearest. Empty or shared sites: Pd (1.4 Å from the guest), Si (1.8 Å from the guest), Si (1.9 Å from the guest), Pd (5.4 Å from the guest). An atom of Si (3.0 Å from the guest) lies off the sites, 2.35 Å from an atom of Pd. An atom of Si (3.0 Å from the guest) lies off the sites, 2.35 Å from an atom of Pd."}, "D": {"energy, eV": 0.52, "form": "The guest lies off the sites, 1.37 Å from the nearest. Empty or shared sites: Pd (1.4 Å from the guest), Si (1.7 Å from the guest), Si (2.0 Å from the guest), Pd (4.1 Å from the guest). An atom of Si (3.0 Å from the guest) lies off the sites, 2.36 Å from an atom of Pd. An atom of Si (3.2 Å from the guest) lies off the sites, 2.39 Å from an atom of Pd."}, "E": {"energy, eV": 0.31, "form": "The guest lies off the sites, 1.12 Å from the nearest. Empty or shared sites: Si (1.1 Å from the guest), Pd (1.7 Å from the guest), Pd (2.0 Å from the guest), Si (4.4 Å from the guest). An atom of Si (3.1 Å from the guest) lies off the sites, 2.33 Å from an atom of Pd. An atom of Si (5.7 Å from the guest) lies off the sites, 2.34 Å from an atom of Pd."}}, "hops": [{"from": "A", "to": "B", "in which": "the guest moves 3.13 Å, an atom of Pd moves 2.54 Å, an atom of Si moves 1.21 Å, an atom of Si moves 1.18 Å, an atom of Si moves 1.17 Å and an atom of Si moves 1.15 Å", "top, eV": 1.32}, {"from": "B", "to": "C", "in which": "an atom of Pd moves 2.66 Å", "top, eV": 1.3}, {"from": "C", "to": "D", "in which": "the guest moves 2.56 Å, an atom of Si moves 1.46 Å, an atom of Si moves 1.17 Å, an atom of Si moves 1.13 Å and an atom of Si moves 1.07 Å", "top, eV": 0.92}, {"from": "D", "to": "E", "in which": "an atom of Pd moves 2.8 Å", "top, eV": 1.24}, {"from": "E", "to": "E", "in which": "the guest moves 2.32 Å, an atom of Si moves 2.13 Å, an atom of Si moves 2.13 Å, an atom of Si moves 1.29 Å and an atom of Si moves 1.29 Å", "top, eV": 0.85}, {"from": "E", "to": "D", "in which": "an atom of Pd moves 2.8 Å", "top, eV": 1.24}, {"from": "D", "to": "C", "in which": "the guest moves 2.56 Å, an atom of Si moves 1.46 Å, an atom of Si moves 1.17 Å, an atom of Si moves 1.13 Å and an atom of Si moves 1.07 Å", "top, eV": 0.92}, {"from": "C", "to": "B", "in which": "an atom of Pd moves 2.66 Å", "top, eV": 1.3}, {"from": "B", "to": "A", "in which": "the guest moves 2.95 Å, an atom of Pd moves 2.66 Å, an atom of Si moves 1.19 Å, an atom of Si moves 1.17 Å, an atom of Si moves 1.16 Å and an atom of Si moves 1.15 Å", "top, eV": 1.12}]}, "notes_on_the_results": {"doubts": ["The host's atoms are arranged otherwise in the lowest pair than round the lone vacancy. The other methods take r²SCAN's choice for each, which may itself make their binding energies differ."]}, "run_times": ["r²SCAN relaxation of the perfect supercell, in our DFT code (108 atoms): 83 s on 16 vCPUs (AMD EPYC).", "r²SCAN single points at the full cutoff, on the fine mesh with a search for lower electronic states, and on the coarse mesh, in our DFT code, 8 runs (107 to 108 atoms): 27 to 35 s each on one H100.", "single points in PBEsol, RPBE, optB86b-vdW, in our DFT code, 4 runs (107 to 108 atoms): 11 to 34 s each on one H100.", "relaxations of a reference crystal or molecule in each functional, in our DFT code, 8 runs (1 to 9 atoms): 5 to 50 s each on 8 vCPUs (AMD EPYC, Intel Xeon, Intel Xeon 6975P-C).", "a search for forms and paths with the learned potential PET-OMat-S 1.0, which only proposes structures (107 atoms): 1,581 s on 8 vCPUs (AMD EPYC).", "a stretch of the search for the lowest path, which is many r²SCAN relaxations and elastic bands, in our DFT code (107 atoms): 387 s on one H100.", "a search for single sites' forms with the learned potential PET-OMat-S 1.0, which only proposes structures, 2 runs (107 to 108 atoms): 129 to 696 s each on 4 vCPUs (Intel Xeon).", "r²SCAN relaxations of one site, in our DFT code, 2 runs (107 to 108 atoms): 440 to 579 s each on 8 vCPUs (AMD EPYC 9755, Intel Xeon)."]}